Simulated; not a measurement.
{"formula": "Rb3NaPbO4", "space_group": "P2_1/c", "property": "electric field gradients and quadrupole couplings", "method": {"name": "r²SCAN", "program": "dft", "known_error": "In our tests on 74 crystals, 83 quadrupole couplings of various elements lay typically 10% from the measured ones, and within 25% four times in five, though small ones can be far off."}, "notes": ["The gradients are for atoms at rest. Vzz is the tensor's principal value of largest size. A coupling is the size of eQVzz/h, for the isotope's tabulated quadrupole moment Q (Stone, IAEA, INDC(NDS)-0833, 2021). A site's number counts its element's sites in the structure's order.", "Spin–orbit coupling is left out, which can move the gradients at and beside Pb. In our tests it moved some heavy elements' by next to nothing, and Bi's in Bi₂Se₃ by over half.", "We haven't compared a gradient at Pb with measurement, so the known error doesn't cover it.", "The remaining notes are on the crystal's structure and ground state.", "The gap in r²SCAN is typically 20 to 30% too narrow, by our tests."], "caution": "Some of these results are doubtful; see the notes after them.", "structure": {"cell": {"a": 11.003, "b": 6.65, "c": 11.125, "beta": 111.82}, "sites": [["Rb", "4e", 0.0305, 0.1798, 0.1696], ["Rb", "4e", 0.3172, 0.6201, 0.892], ["Rb", "4e", 0.4578, 0.1097, 0.8137], ["Na", "4e", 0.1244, 0.6194, 0.1094], ["Pb", "4e", 0.2406, 0.1445, 0.9903], ["O", "4e", 0.1043, 0.1222, 0.4529], ["O", "4e", 0.2052, 0.0078, 0.8119], ["O", "4e", 0.2254, 0.5754, 0.6169], ["O", "4e", 0.4293, 0.2385, 0.5562]], "relaxed_in": "r²SCAN", "starting_structure": "a calculated one from the Materials Project"}, "values": {"sites": {"Rb1": {"Vzz_1e21_V_per_m2": 5.33, "asymmetry": 0.64, "isotope": "87Rb", "quadrupole_coupling_size_MHz": 17.2, "highest_NQR_line_MHz": 9.17}, "Rb2": {"Vzz_1e21_V_per_m2": 5.37, "asymmetry": 0.94, "isotope": "87Rb", "quadrupole_coupling_size_MHz": 17.3, "highest_NQR_line_MHz": 9.87}, "Rb3": {"Vzz_1e21_V_per_m2": 7.8, "asymmetry": 0.64, "isotope": "87Rb", "quadrupole_coupling_size_MHz": 25.2, "highest_NQR_line_MHz": 13.4}, "Na": {"Vzz_1e21_V_per_m2": -0.76, "asymmetry": 0.62, "Vzz_axis": "at 81° to its shortest bond (to O)", "isotope": "23Na", "quadrupole_coupling_size_MHz": 1.91, "highest_NQR_line_MHz": 1.01}, "Pb": {"Vzz_1e21_V_per_m2": 4.77, "asymmetry": 0.16}, "O1": {"Vzz_1e21_V_per_m2": 12.2, "asymmetry": 0.08, "isotope": "17O", "quadrupole_coupling_size_MHz": 7.55, "highest_NQR_line_MHz": 2.26}, "O2": {"Vzz_1e21_V_per_m2": 11.7, "asymmetry": 0.06, "isotope": "17O", "quadrupole_coupling_size_MHz": 7.27, "highest_NQR_line_MHz": 2.18}, "O3": {"Vzz_1e21_V_per_m2": 12.1, "asymmetry": 0.01, "isotope": "17O", "quadrupole_coupling_size_MHz": 7.5, "highest_NQR_line_MHz": 2.25}, "O4": {"Vzz_1e21_V_per_m2": 12.4, "asymmetry": 0.04, "isotope": "17O", "quadrupole_coupling_size_MHz": 7.7, "highest_NQR_line_MHz": 2.31}}}, "ground_state": {"method": "r²SCAN", "program": "dft", "energy_above_hull_meV_per_atom": 0, "magnetic_order": "none"}, "notes_on_the_results": {"notes": ["Where the asymmetry is near 1, Vzz's sign and axis say little."]}, "run_times": {"this_property": ["r²SCAN single point with electric field gradients (36 atoms, 54 k-points): 25 s on 16 vCPUs (AMD EPYC)."]}}